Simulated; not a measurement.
{"what": "the C 1s XPS line, atom by atom", "series": ["the C 1s line in this stack, by the atom's bonds and depth, with typical atoms of the commonest and the most unlike bondings", "the C 1s line of C in each bonding at an interface, from that of the diamond there, by the stack"], "stack": "SiO₂ on diamond(111)", "model": "The clean cell has 294 atoms and is 10.1 × 11.0 Å in the plane. It repeats 10 Å of diamond and 10 Å of amorphous SiO₂, with no vacuum. In the plane the diamond has r²SCAN's lattice constant (a = 3.560 Å). The film is one small, fully bonded network of about 2.2 g/cm³, which stands in for the glass. Each face has 18 C–O bonds to the film. In r²SCAN the oxide's conduction band lies under the diamond's. The cell is one of 48 networks that were annealed by switching bonds under a model of springs, with four H atoms on chosen sorts of site. The learned potential PET-MAD relaxed the lowest, and r²SCAN chose among eight for a low energy, a clean gap, a small field in the channel and a usual density. The cell was aged until 47 anneals and pushes with PET-MAD proposed nothing that r²SCAN put 0.01 eV lower. r²SCAN then relaxed its atoms and its period. A real interface has many local structures, and this is only one.", "method": "XPS binding energies by ΔSCF in VASP 6.6.1, with plane waves to 420 eV and PAW potentials, in the screened hybrid HSE06, the meta-GGA r²SCAN and the GGA PBEsol, each self-consistent. A binding energy is the total energy with one core electron taken from one atom, less the ground state's, with the atoms held. The valence electrons relax about the hole. The hole is spherical and has no spin, and the other core electrons are frozen, so there are no multiplets, spin–orbit splittings, satellites or widths. The structures were relaxed beforehand in our DFT code's HSE06. The runs have the one k-point (¼, ¼, ¼). The electron leaves the cell, and the hole's periodic images are removed by this study's own solution of Komsa and Pasquarello's model, with the layers' calculated optical permittivities. That leaves a lone hole at its nearest interface, with the thick layer on each side going on for ever, and with any layer of under 8.5 Å between them as it is. No layer has free carriers. The PAW files are C, H, O and Si_GW. VASP's warning from BRMIX comes once, as a charged cell's run starts from neutral atoms' densities, and is harmless there. Where mixing didn't settle, a run went on by direct minimisation, and any error from FEXCP is that first try's.", "known_errors": "Against measurements, this study's HSE06 values (r²SCAN's at metals) were off on average by 0.32 eV (28.4%) in 55 shifts of atoms at interfaces or defects (with the right sign in 50 of the 51 of 0.3 eV or more), 0.33 eV (12.1%) in 16 shifts between layers (with the right sign in 16 of the 16 of 0.3 eV or more) and 0.42 eV (42% of a typical shift of 1 eV) in 38 lines counted from another element's or from a metal's Fermi level. Our marks are 25% with nine right signs in ten for each of the first two groups, and 0.5 eV for the third. By those, the first misses. Without GeO₂'s values, whose miss led us to change Ge's PAW file, the first group was 0.29 eV (26.6%) off, and the first misses. 49 more measured values have no calculated one. A measured peak's assignment to a bonding is itself often inferred, and some were measured on another shell, as Ga's and Ge's 3d. As a test of the frozen core, HSE06's shifts between gas molecules were set against all-electron ΔSCF in PySCF: C 1s was, on average over 6 shifts, 0.09 eV (2%) off, mostly too large. In r²SCAN, a cell of twice the area moved six shifts in three clean stacks by up to 0.04 eV (4% of a shift of 1 eV), and a 4 × 4 mesh of k-points by up to 0.01. A shift between two layers includes this model's interface dipole. Its error can only be judged from the band offsets, which have the functional's own error too.", "conventions": "A shift is positive where the binding energy is higher, and counts from a layer's mean line in the clean stack: C 1s from that of the diamond. A mean line is that of the layer's regular inner atoms, with their mean initial state and the mean screening of up to three of them. A shift's initial-state part is that of the core's Kohn–Sham level in the ground state, and its final-state part is the rest, which comes from how the hole is screened. Each binding energy is calculated as a difference from the same line in a gas, and put on an absolute scale by the measured C 1s at 290.91 eV in CH₄ (as given in Huang, J. Chem. Theory Comput., 20, 7990, 2024). A shift uses no measured value. The valence edge of diamond is its bulk's, at the layer's middle in the clean stack, in each functional's own bands, and a crystal's includes spin–orbit coupling. Its distance from this cell's last filled level is our DFT code's, with r²SCAN's for PBEsol. A measurement from the Fermi level is higher by that level's height over the edge. An IAO charge is an atom's charge in our DFT code's intrinsic atomic orbitals, in HSE06, without the hole. Atoms keep their numbers in the clean stack. A depth counts from the plane that divides two layers, which an interface's own atoms can lie on either side of. Both interfaces are diamond(111) under SiO₂.", "mean_lines": [{"line": "C 1s", "layer": "diamond", "inner_atoms": 80, "of_which_a_hole_counts_in_the_mean": 1, "shift_eV": "the zero", "C 1s binding energy from the valence edge of diamond, eV": {"HSE06": 284.44, "r²SCAN": 284.87, "PBEsol": 285.15}, "standard_deviation_of_their_initial_state_shifts_in_PBEsol_eV": 0.03, "slope_of_the_layer's_initial_state_shifts_along_z_in_PBEsol_eV_per_nm": 0.0, "part of the line that is screening by the other layers, in the continuum model, eV": 0.06}], "atoms_with_a_hole": [{"atom": "C108", "place": "4.8 Å into the diamond from interface 1", "bonds_angstrom": {"C128": 1.536, "C85": 1.539, "C82": 1.54, "C98": 1.541}, "iao_charge": 0.0, "C 1s shift, eV": {"HSE06": 0.0, "r²SCAN": 0.0, "PBEsol": 0.0}, "parts_of_PBEsol's_shift_eV": {"initial_state": 0.0, "final_state": 0.0}}, {"atom": "C193", "place": "0.8 Å into the diamond from interface 1", "bonds_angstrom": {"H202": 1.084, "C174": 1.524, "C172": 1.526, "C176": 1.526}, "iao_charge": -0.16, "C 1s shift, eV": {"HSE06": -0.61, "r²SCAN": -0.55, "PBEsol": -0.6}, "parts_of_PBEsol's_shift_eV": {"initial_state": -0.97, "final_state": 0.37}}, {"atom": "C181", "place": "0.7 Å into the diamond from interface 1", "bonds_angstrom": {"O272": 1.419, "C165": 1.54, "C176": 1.546, "C167": 1.549}, "iao_charge": 0.21, "C 1s shift, eV": {"HSE06": 1.4, "r²SCAN": 1.4, "PBEsol": 1.35}, "parts_of_PBEsol's_shift_eV": {"initial_state": 1.09, "final_state": 0.26}}, {"atom": "C31", "place": "1.2 Å into the diamond from interface 2", "bonds_angstrom": {"C51": 1.536, "C4": 1.545, "C13": 1.547, "C6": 1.55}, "iao_charge": -0.05, "C 1s shift, eV": {"HSE06": -0.2, "r²SCAN": -0.22, "PBEsol": -0.21}, "parts_of_PBEsol's_shift_eV": {"initial_state": -0.3, "final_state": 0.09}}], "agreement_of_the_functionals_on_those_shifts": {"margin": 0.1, "all methods": {"on_each_atom's_sign": {"agree": 3, "disagree": 0, "too_close_to_tell": 1}, "on_each_pair's_order": {"agree": 6, "disagree": 0}}, "r²SCAN against HSE06": {"on_each_atom's_sign": {"agree": 3, "disagree": 0, "too_close_to_tell": 1}, "on_each_pair's_order": {"agree": 6, "disagree": 0}, "mean_difference": 0.01, "mean_absolute_difference_as_percent_of_the_mean_size": 3.6, "mean_absolute_difference_in_changes_between_atoms_as_percent_of_their_mean_size": 3.9}, "PBEsol against HSE06": {"on_each_atom's_sign": {"agree": 3, "disagree": 0, "too_close_to_tell": 1}, "on_each_pair's_order": {"agree": 6, "disagree": 0}, "mean_difference": -0.0125, "mean_absolute_difference_as_percent_of_the_mean_size": 3.2, "mean_absolute_difference_in_changes_between_atoms_as_percent_of_their_mean_size": 3.0}}, "PBEsol's initial-state shifts of all the C atoms, with no hole": [{"layer": "diamond", "bonded_to": "four C", "atoms": 160, "mean_eV": -0.07, "range_eV": [-0.47, 0.15]}, {"layer": "diamond", "bonded_to": "three C and one H", "atoms": 4, "mean_eV": -0.96, "range_eV": [-0.97, -0.94]}, {"layer": "diamond", "bonded_to": "three C and one O", "atoms": 36, "mean_eV": 1.07, "range_eV": [0.82, 1.23]}], "median minutes for one hole on 32 CPUs, with each functional starting from the last one's orbitals": {"PBEsol": 2.5, "r²SCAN": 2.9, "HSE06": 14.1}, "run_times": ["single points of the ground state in VASP, in PBEsol, then r²SCAN, then HSE06 (294 atoms): 1,251 s on 32 vCPUs (AMD EPYC).", "single points with a core hole in VASP, in PBEsol, then r²SCAN, then HSE06, 4 runs (294 atoms): 914 to 1,311 s each on 32 vCPUs (AMD EPYC)."]}